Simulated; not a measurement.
{"series": "A molecule breaks one of a surface atom's bonds (the etchant: HF; the proton's relay: H₂O; the surface: Si(110), with one H on each top Si atom; the site: 1; the bond: to *SiH (a chain bond); the atom's bonds to the solid: 3)", "what_changes": "the atom's end groups", "about": "These values are gathered from the members' own records, and the series may have further members that aren't given here. A pair of members is compared in the methods that have both. The methods disagree on it if two put it in opposite orders, each by more than any stated margin, and it's otherwise too close to tell if one is within that margin. Signs are counted likewise. A percentage is null where the mean size is within the margin. Agreement between methods doesn't show that they're right.", "quantities": [{"quantity": "the barrier from the lowest earlier minimum on the surface to the saddle, in eV", "methods_and_checks": ["Plane-wave PAW DFT on slabs in VASP 6.6.1, with no zero-point terms. A learned potential proposed the structures, r²SCAN+rVV10 converged them, and any other method is a single point on those. Where 17 saddles from the same search were set against experiments, mostly for small molecules on silicon and metals, r²SCAN+rVV10's energy from the gas was off by 0.38 eV on average (70% of their mean size), and too low in 16. Against seven measured activation energies of eliminations from silanes, halodisilanes and germanes in the gas, r²SCAN+rVV10 with zero-point terms was off by 0.18 eV on average (8%), and missed our mark on the changes between like reactions (0.28 eV off, or about 100% of their mean size). On those molecules ωB97M-V (7%) and CCSD(T) (5%) met our marks. The highest step of one atom's removal didn't predict the measured activation energies of eight whole etches of Si and SiO₂, and missed our mark. Three of those, all by halogens or their atoms, had a stage for which no path to a stable product was found, and the other five were off by 0.8 eV on average (about 80%). These checks, and any counts of repeated searches, are from calculations in our DFT code, another code. The quickest 26 of 28 steps that were searched afresh in both codes had the same sort of outcome, though in one a search found only a part of the path. Their r²SCAN+rVV10 barriers and other energies differed by a mean 0.018 eV (under 2%), and by at most 0.05 eV but for two reaction energies (0.13 and 0.28 eV), whose searches probably found different products. The other 2 weren't compared. RPBE has no dispersion term, so can put a state that dispersion binds, as it does a large adsorbed molecule, far too high. The methods' agreement is therefore also counted without it. A value “on a cluster” is a hybrid's on the slab, corrected to the named method on a cluster that is cut from it, and so isn't independent of that hybrid's."], "members": [{"member": "F", "note": "Its own record lists a doubt.", "r²SCAN+rVV10": 1.75, "CCSD(T) on a cluster": 2.27, "HSE06-D3(BJ)": 2.07, "rev-vdW-DF2": 1.73, "RPBE": 2.16, "ωB97M-V on a cluster": 2.13}, {"member": "H", "note": "Its own record lists a doubt.", "r²SCAN+rVV10": 1.96, "CCSD(T) on a cluster": 2.45, "HSE06-D3(BJ)": 2.22, "rev-vdW-DF2": 1.86, "RPBE": 2.19, "ωB97M-V on a cluster": 2.31}], "agreement": {"margin": 0.03, "all methods but CCSD(T) on a cluster and RPBE and ωB97M-V on a cluster": {"on_each_member's_sign": {"agree": 2, "disagree": 0}, "on_each_pair's_order": {"agree": 1, "disagree": 0}}, "all methods": {"on_each_member's_sign": {"agree": 2, "disagree": 0}, "on_each_pair's_order": {"agree": 0, "disagree": 0, "too_close_to_tell": 1}}, "HSE06-D3(BJ) against r²SCAN+rVV10": {"on_each_member's_sign": {"agree": 2, "disagree": 0}, "on_each_pair's_order": {"agree": 1, "disagree": 0}, "mean_difference": 0.29, "mean_absolute_difference_as_percent_of_the_mean_size": 15.6, "mean_absolute_difference_in_changes_between_members_as_percent_of_their_mean_size": 28.6}, "rev-vdW-DF2 against r²SCAN+rVV10": {"on_each_member's_sign": {"agree": 2, "disagree": 0}, "on_each_pair's_order": {"agree": 1, "disagree": 0}, "mean_difference": -0.06, "mean_absolute_difference_as_percent_of_the_mean_size": 3.2, "mean_absolute_difference_in_changes_between_members_as_percent_of_their_mean_size": 38.1}, "CCSD(T) on a cluster against r²SCAN+rVV10": {"on_each_member's_sign": {"agree": 2, "disagree": 0}, "on_each_pair's_order": {"agree": 1, "disagree": 0}, "mean_difference": 0.505, "mean_absolute_difference_as_percent_of_the_mean_size": 27.2, "mean_absolute_difference_in_changes_between_members_as_percent_of_their_mean_size": 14.3}, "RPBE against r²SCAN+rVV10": {"on_each_member's_sign": {"agree": 2, "disagree": 0}, "on_each_pair's_order": {"agree": 0, "disagree": 0, "too_close_to_tell": 1}, "mean_difference": 0.32, "mean_absolute_difference_as_percent_of_the_mean_size": 17.3, "mean_absolute_difference_in_changes_between_members_as_percent_of_their_mean_size": 85.7}, "ωB97M-V on a cluster against r²SCAN+rVV10": {"on_each_member's_sign": {"agree": 2, "disagree": 0}, "on_each_pair's_order": {"agree": 1, "disagree": 0}, "mean_difference": 0.365, "mean_absolute_difference_as_percent_of_the_mean_size": 19.7, "mean_absolute_difference_in_changes_between_members_as_percent_of_their_mean_size": 14.3}}}, {"quantity": "the largest rise on the whole way from the reactants to the products, any desorption included, in eV", "methods_and_checks": ["Plane-wave PAW DFT on slabs in VASP 6.6.1, with no zero-point terms. A learned potential proposed the structures, r²SCAN+rVV10 converged them, and any other method is a single point on those. Where 17 saddles from the same search were set against experiments, mostly for small molecules on silicon and metals, r²SCAN+rVV10's energy from the gas was off by 0.38 eV on average (70% of their mean size), and too low in 16. Against seven measured activation energies of eliminations from silanes, halodisilanes and germanes in the gas, r²SCAN+rVV10 with zero-point terms was off by 0.18 eV on average (8%), and missed our mark on the changes between like reactions (0.28 eV off, or about 100% of their mean size). On those molecules ωB97M-V (7%) and CCSD(T) (5%) met our marks. The highest step of one atom's removal didn't predict the measured activation energies of eight whole etches of Si and SiO₂, and missed our mark. Three of those, all by halogens or their atoms, had a stage for which no path to a stable product was found, and the other five were off by 0.8 eV on average (about 80%). These checks, and any counts of repeated searches, are from calculations in our DFT code, another code. The quickest 26 of 28 steps that were searched afresh in both codes had the same sort of outcome, though in one a search found only a part of the path. Their r²SCAN+rVV10 barriers and other energies differed by a mean 0.018 eV (under 2%), and by at most 0.05 eV but for two reaction energies (0.13 and 0.28 eV), whose searches probably found different products. The other 2 weren't compared. RPBE has no dispersion term, so can put a state that dispersion binds, as it does a large adsorbed molecule, far too high. The methods' agreement is therefore also counted without it. A value “on a cluster” is a hybrid's on the slab, corrected to the named method on a cluster that is cut from it, and so isn't independent of that hybrid's."], "members": [{"member": "F", "note": "Its own record lists a doubt.", "r²SCAN+rVV10": 1.75, "CCSD(T) on a cluster": 2.27, "HSE06-D3(BJ)": 2.07, "rev-vdW-DF2": 1.73, "RPBE": 2.16, "ωB97M-V on a cluster": 2.13}, {"member": "H", "note": "Its own record lists a doubt.", "r²SCAN+rVV10": 1.96, "CCSD(T) on a cluster": 2.45, "HSE06-D3(BJ)": 2.22, "rev-vdW-DF2": 1.86, "RPBE": 2.19, "ωB97M-V on a cluster": 2.31}], "agreement": {"margin": 0.03, "all methods but CCSD(T) on a cluster and RPBE and ωB97M-V on a cluster": {"on_each_member's_sign": {"agree": 2, "disagree": 0}, "on_each_pair's_order": {"agree": 1, "disagree": 0}}, "all methods": {"on_each_member's_sign": {"agree": 2, "disagree": 0}, "on_each_pair's_order": {"agree": 0, "disagree": 0, "too_close_to_tell": 1}}, "HSE06-D3(BJ) against r²SCAN+rVV10": {"on_each_member's_sign": {"agree": 2, "disagree": 0}, "on_each_pair's_order": {"agree": 1, "disagree": 0}, "mean_difference": 0.29, "mean_absolute_difference_as_percent_of_the_mean_size": 15.6, "mean_absolute_difference_in_changes_between_members_as_percent_of_their_mean_size": 28.6}, "rev-vdW-DF2 against r²SCAN+rVV10": {"on_each_member's_sign": {"agree": 2, "disagree": 0}, "on_each_pair's_order": {"agree": 1, "disagree": 0}, "mean_difference": -0.06, "mean_absolute_difference_as_percent_of_the_mean_size": 3.2, "mean_absolute_difference_in_changes_between_members_as_percent_of_their_mean_size": 38.1}, "CCSD(T) on a cluster against r²SCAN+rVV10": {"on_each_member's_sign": {"agree": 2, "disagree": 0}, "on_each_pair's_order": {"agree": 1, "disagree": 0}, "mean_difference": 0.505, "mean_absolute_difference_as_percent_of_the_mean_size": 27.2, "mean_absolute_difference_in_changes_between_members_as_percent_of_their_mean_size": 14.3}, "RPBE against r²SCAN+rVV10": {"on_each_member's_sign": {"agree": 2, "disagree": 0}, "on_each_pair's_order": {"agree": 0, "disagree": 0, "too_close_to_tell": 1}, "mean_difference": 0.32, "mean_absolute_difference_as_percent_of_the_mean_size": 17.3, "mean_absolute_difference_in_changes_between_members_as_percent_of_their_mean_size": 85.7}, "ωB97M-V on a cluster against r²SCAN+rVV10": {"on_each_member's_sign": {"agree": 2, "disagree": 0}, "on_each_pair's_order": {"agree": 1, "disagree": 0}, "mean_difference": 0.365, "mean_absolute_difference_as_percent_of_the_mean_size": 19.7, "mean_absolute_difference_in_changes_between_members_as_percent_of_their_mean_size": 14.3}}}, {"quantity": "the saddle's energy from the gas, in eV", "methods_and_checks": ["Plane-wave PAW DFT on slabs in VASP 6.6.1, with no zero-point terms. A learned potential proposed the structures, r²SCAN+rVV10 converged them, and any other method is a single point on those. Where 17 saddles from the same search were set against experiments, mostly for small molecules on silicon and metals, r²SCAN+rVV10's energy from the gas was off by 0.38 eV on average (70% of their mean size), and too low in 16. Against seven measured activation energies of eliminations from silanes, halodisilanes and germanes in the gas, r²SCAN+rVV10 with zero-point terms was off by 0.18 eV on average (8%), and missed our mark on the changes between like reactions (0.28 eV off, or about 100% of their mean size). On those molecules ωB97M-V (7%) and CCSD(T) (5%) met our marks. The highest step of one atom's removal didn't predict the measured activation energies of eight whole etches of Si and SiO₂, and missed our mark. Three of those, all by halogens or their atoms, had a stage for which no path to a stable product was found, and the other five were off by 0.8 eV on average (about 80%). These checks, and any counts of repeated searches, are from calculations in our DFT code, another code. The quickest 26 of 28 steps that were searched afresh in both codes had the same sort of outcome, though in one a search found only a part of the path. Their r²SCAN+rVV10 barriers and other energies differed by a mean 0.018 eV (under 2%), and by at most 0.05 eV but for two reaction energies (0.13 and 0.28 eV), whose searches probably found different products. The other 2 weren't compared. RPBE has no dispersion term, so can put a state that dispersion binds, as it does a large adsorbed molecule, far too high. The methods' agreement is therefore also counted without it. A value “on a cluster” is a hybrid's on the slab, corrected to the named method on a cluster that is cut from it, and so isn't independent of that hybrid's."], "members": [{"member": "F", "note": "Its own record lists a doubt.", "r²SCAN+rVV10": 0.91, "CCSD(T) on a cluster": 1.57, "HSE06-D3(BJ)": 1.3, "rev-vdW-DF2": 0.95, "RPBE": 1.78, "ωB97M-V on a cluster": 1.37}, {"member": "H", "note": "Its own record lists a doubt.", "r²SCAN+rVV10": 1.24, "CCSD(T) on a cluster": 1.88, "HSE06-D3(BJ)": 1.57, "rev-vdW-DF2": 1.21, "RPBE": 1.94, "ωB97M-V on a cluster": 1.67}], "agreement": {"margin": 0.03, "all methods but CCSD(T) on a cluster and RPBE and ωB97M-V on a cluster": {"on_each_member's_sign": {"agree": 2, "disagree": 0}, "on_each_pair's_order": {"agree": 1, "disagree": 0}}, "all methods": {"on_each_member's_sign": {"agree": 2, "disagree": 0}, "on_each_pair's_order": {"agree": 1, "disagree": 0}}, "HSE06-D3(BJ) against r²SCAN+rVV10": {"on_each_member's_sign": {"agree": 2, "disagree": 0}, "on_each_pair's_order": {"agree": 1, "disagree": 0}, "mean_difference": 0.36, "mean_absolute_difference_as_percent_of_the_mean_size": 33.5, "mean_absolute_difference_in_changes_between_members_as_percent_of_their_mean_size": 18.2}, "rev-vdW-DF2 against r²SCAN+rVV10": {"on_each_member's_sign": {"agree": 2, "disagree": 0}, "on_each_pair's_order": {"agree": 1, "disagree": 0}, "mean_difference": 0.005, "mean_absolute_difference_as_percent_of_the_mean_size": 3.3, "mean_absolute_difference_in_changes_between_members_as_percent_of_their_mean_size": 21.2}, "CCSD(T) on a cluster against r²SCAN+rVV10": {"on_each_member's_sign": {"agree": 2, "disagree": 0}, "on_each_pair's_order": {"agree": 1, "disagree": 0}, "mean_difference": 0.65, "mean_absolute_difference_as_percent_of_the_mean_size": 60.5, "mean_absolute_difference_in_changes_between_members_as_percent_of_their_mean_size": 6.1}, "RPBE against r²SCAN+rVV10": {"on_each_member's_sign": {"agree": 2, "disagree": 0}, "on_each_pair's_order": {"agree": 1, "disagree": 0}, "mean_difference": 0.785, "mean_absolute_difference_as_percent_of_the_mean_size": 73.0, "mean_absolute_difference_in_changes_between_members_as_percent_of_their_mean_size": 51.5}, "ωB97M-V on a cluster against r²SCAN+rVV10": {"on_each_member's_sign": {"agree": 2, "disagree": 0}, "on_each_pair's_order": {"agree": 1, "disagree": 0}, "mean_difference": 0.445, "mean_absolute_difference_as_percent_of_the_mean_size": 41.4, "mean_absolute_difference_in_changes_between_members_as_percent_of_their_mean_size": 9.1}}}, {"quantity": "the adsorption energy, in eV", "methods_and_checks": ["Plane-wave PAW DFT on slabs in VASP 6.6.1, with no zero-point terms. A learned potential proposed the structures, r²SCAN+rVV10 converged them, and any other method is a single point on those. Where 17 saddles from the same search were set against experiments, mostly for small molecules on silicon and metals, r²SCAN+rVV10's energy from the gas was off by 0.38 eV on average (70% of their mean size), and too low in 16. Against seven measured activation energies of eliminations from silanes, halodisilanes and germanes in the gas, r²SCAN+rVV10 with zero-point terms was off by 0.18 eV on average (8%), and missed our mark on the changes between like reactions (0.28 eV off, or about 100% of their mean size). On those molecules ωB97M-V (7%) and CCSD(T) (5%) met our marks. The highest step of one atom's removal didn't predict the measured activation energies of eight whole etches of Si and SiO₂, and missed our mark. Three of those, all by halogens or their atoms, had a stage for which no path to a stable product was found, and the other five were off by 0.8 eV on average (about 80%). These checks, and any counts of repeated searches, are from calculations in our DFT code, another code. The quickest 26 of 28 steps that were searched afresh in both codes had the same sort of outcome, though in one a search found only a part of the path. Their r²SCAN+rVV10 barriers and other energies differed by a mean 0.018 eV (under 2%), and by at most 0.05 eV but for two reaction energies (0.13 and 0.28 eV), whose searches probably found different products. The other 2 weren't compared. RPBE has no dispersion term, so can put a state that dispersion binds, as it does a large adsorbed molecule, far too high. The methods' agreement is therefore also counted without it. A value “on a cluster” is a hybrid's on the slab, corrected to the named method on a cluster that is cut from it, and so isn't independent of that hybrid's."], "members": [{"member": "F", "note": "Its own record lists a doubt.", "r²SCAN+rVV10": -0.84, "CCSD(T) on a cluster": -0.69, "HSE06-D3(BJ)": -0.77, "rev-vdW-DF2": -0.79, "RPBE": -0.38, "ωB97M-V on a cluster": -0.76}, {"member": "H", "note": "Its own record lists a doubt.", "r²SCAN+rVV10": -0.71, "CCSD(T) on a cluster": -0.57, "HSE06-D3(BJ)": -0.65, "rev-vdW-DF2": -0.65, "RPBE": -0.26, "ωB97M-V on a cluster": -0.64}], "agreement": {"margin": 0.03, "all methods but CCSD(T) on a cluster and RPBE and ωB97M-V on a cluster": {"on_each_member's_sign": {"agree": 2, "disagree": 0}, "on_each_pair's_order": {"agree": 1, "disagree": 0}}, "all methods": {"on_each_member's_sign": {"agree": 2, "disagree": 0}, "on_each_pair's_order": {"agree": 1, "disagree": 0}}, "HSE06-D3(BJ) against r²SCAN+rVV10": {"on_each_member's_sign": {"agree": 2, "disagree": 0}, "on_each_pair's_order": {"agree": 1, "disagree": 0}, "mean_difference": 0.065, "mean_absolute_difference_as_percent_of_the_mean_size": 8.4, "mean_absolute_difference_in_changes_between_members_as_percent_of_their_mean_size": 7.7}, "rev-vdW-DF2 against r²SCAN+rVV10": {"on_each_member's_sign": {"agree": 2, "disagree": 0}, "on_each_pair's_order": {"agree": 1, "disagree": 0}, "mean_difference": 0.055, "mean_absolute_difference_as_percent_of_the_mean_size": 7.1, "mean_absolute_difference_in_changes_between_members_as_percent_of_their_mean_size": 7.7}, "CCSD(T) on a cluster against r²SCAN+rVV10": {"on_each_member's_sign": {"agree": 2, "disagree": 0}, "on_each_pair's_order": {"agree": 1, "disagree": 0}, "mean_difference": 0.145, "mean_absolute_difference_as_percent_of_the_mean_size": 18.7, "mean_absolute_difference_in_changes_between_members_as_percent_of_their_mean_size": 7.7}, "RPBE against r²SCAN+rVV10": {"on_each_member's_sign": {"agree": 2, "disagree": 0}, "on_each_pair's_order": {"agree": 1, "disagree": 0}, "mean_difference": 0.455, "mean_absolute_difference_as_percent_of_the_mean_size": 58.7, "mean_absolute_difference_in_changes_between_members_as_percent_of_their_mean_size": 7.7}, "ωB97M-V on a cluster against r²SCAN+rVV10": {"on_each_member's_sign": {"agree": 2, "disagree": 0}, "on_each_pair's_order": {"agree": 1, "disagree": 0}, "mean_difference": 0.075, "mean_absolute_difference_as_percent_of_the_mean_size": 9.7, "mean_absolute_difference_in_changes_between_members_as_percent_of_their_mean_size": 7.7}}}, {"quantity": "the reaction energy, in eV", "methods_and_checks": ["Plane-wave PAW DFT on slabs in VASP 6.6.1, with no zero-point terms. A learned potential proposed the structures, r²SCAN+rVV10 converged them, and any other method is a single point on those. Where 17 saddles from the same search were set against experiments, mostly for small molecules on silicon and metals, r²SCAN+rVV10's energy from the gas was off by 0.38 eV on average (70% of their mean size), and too low in 16. Against seven measured activation energies of eliminations from silanes, halodisilanes and germanes in the gas, r²SCAN+rVV10 with zero-point terms was off by 0.18 eV on average (8%), and missed our mark on the changes between like reactions (0.28 eV off, or about 100% of their mean size). On those molecules ωB97M-V (7%) and CCSD(T) (5%) met our marks. The highest step of one atom's removal didn't predict the measured activation energies of eight whole etches of Si and SiO₂, and missed our mark. Three of those, all by halogens or their atoms, had a stage for which no path to a stable product was found, and the other five were off by 0.8 eV on average (about 80%). These checks, and any counts of repeated searches, are from calculations in our DFT code, another code. The quickest 26 of 28 steps that were searched afresh in both codes had the same sort of outcome, though in one a search found only a part of the path. Their r²SCAN+rVV10 barriers and other energies differed by a mean 0.018 eV (under 2%), and by at most 0.05 eV but for two reaction energies (0.13 and 0.28 eV), whose searches probably found different products. The other 2 weren't compared. RPBE has no dispersion term, so can put a state that dispersion binds, as it does a large adsorbed molecule, far too high. The methods' agreement is therefore also counted without it. A value “on a cluster” is a hybrid's on the slab, corrected to the named method on a cluster that is cut from it, and so isn't independent of that hybrid's."], "members": [{"member": "F", "note": "Its own record lists a doubt.", "r²SCAN+rVV10": -0.42, "CCSD(T) on a cluster": -0.34, "HSE06-D3(BJ)": -0.24, "rev-vdW-DF2": -0.27, "RPBE": 0.26, "ωB97M-V on a cluster": -0.44}, {"member": "H", "note": "Its own record lists a doubt.", "r²SCAN+rVV10": -0.22, "CCSD(T) on a cluster": -0.19, "HSE06-D3(BJ)": -0.07, "rev-vdW-DF2": -0.14, "RPBE": 0.31, "ωB97M-V on a cluster": -0.31}], "agreement": {"margin": 0.03, "all methods but CCSD(T) on a cluster and RPBE and ωB97M-V on a cluster": {"on_each_member's_sign": {"agree": 2, "disagree": 0}, "on_each_pair's_order": {"agree": 1, "disagree": 0}}, "all methods": {"on_each_member's_sign": {"agree": 0, "disagree": 2}, "on_each_pair's_order": {"agree": 1, "disagree": 0}}, "HSE06-D3(BJ) against r²SCAN+rVV10": {"on_each_member's_sign": {"agree": 2, "disagree": 0}, "on_each_pair's_order": {"agree": 1, "disagree": 0}, "mean_difference": 0.165, "mean_absolute_difference_as_percent_of_the_mean_size": 51.6, "mean_absolute_difference_in_changes_between_members_as_percent_of_their_mean_size": 15.0}, "rev-vdW-DF2 against r²SCAN+rVV10": {"on_each_member's_sign": {"agree": 2, "disagree": 0}, "on_each_pair's_order": {"agree": 1, "disagree": 0}, "mean_difference": 0.115, "mean_absolute_difference_as_percent_of_the_mean_size": 35.9, "mean_absolute_difference_in_changes_between_members_as_percent_of_their_mean_size": 35.0}, "CCSD(T) on a cluster against r²SCAN+rVV10": {"on_each_member's_sign": {"agree": 2, "disagree": 0}, "on_each_pair's_order": {"agree": 1, "disagree": 0}, "mean_difference": 0.055, "mean_absolute_difference_as_percent_of_the_mean_size": 17.2, "mean_absolute_difference_in_changes_between_members_as_percent_of_their_mean_size": 25.0}, "RPBE against r²SCAN+rVV10": {"on_each_member's_sign": {"agree": 0, "disagree": 2}, "on_each_pair's_order": {"agree": 1, "disagree": 0}, "mean_difference": 0.605, "mean_absolute_difference_as_percent_of_the_mean_size": 189.1, "mean_absolute_difference_in_changes_between_members_as_percent_of_their_mean_size": 75.0}, "ωB97M-V on a cluster against r²SCAN+rVV10": {"on_each_member's_sign": {"agree": 2, "disagree": 0}, "on_each_pair's_order": {"agree": 1, "disagree": 0}, "mean_difference": -0.055, "mean_absolute_difference_as_percent_of_the_mean_size": 17.2, "mean_absolute_difference_in_changes_between_members_as_percent_of_their_mean_size": 35.0}}}]}